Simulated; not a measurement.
{"step": "Zn(C2H5)2* → Zn(C2H5)* + C2H5*", "covered_by": "F*, 12 in the cell, or 10.7 a nm²", "face": "Mo(110)", "about": "Part of a network of reactions for the thermal atomic layer deposition of Mo on itself. The slab was cut from the crystal at rev-vdW-DF2's lattice (a = 3.149 Å), and is 6.7 Å thick, with its lowest 50% of atoms held. In rev-vdW-DF2's tests of this slab with Cl, CO and an adatom, a finer k-mesh than the energies' moved an energy of adsorption by up to 0.03 eV (1.5%), a wider cell (where the site was the same) by 0.02 eV (0.8%), and more held layers by 0.02 eV (0.9%), where the percentages are of those energies' mean size. ", "method": "Plane-wave PAW DFT in our DFT code. rev-vdW-DF2 made the structures and vibrations, from starts that learned potentials proposed, and r²SCAN+rVV10, optB88-vdW and RPBE are single points on those structures. optB88-vdW is close kin to rev-vdW-DF2, so their agreement shows little. RPBE has no dispersion, so it binds large fragments too weakly, to the slab and to each other. A star marks what is adsorbed. Energies are electronic, with no zero-point energy unless they say so. PET-MAD ran with D3 dispersion. The slab is Mo64, with its lowest 32 atoms held, in a cell of 1.12 nm² by 25 Å, with a dipole correction. Its k-mesh is 2×2 shifted for structures and 3×3 for energies, which are extrapolated from a Gaussian smearing of 0.2 eV. Each energy had a search for lower electronic states. rev-vdW-DF2's also tested for a magnet, and the other methods have spin only where it found one. In a bond or a structure the slab's atoms are marked (s) and the layer's (l), and z is from the slab's highest atom under the layer alone. Atoms count as bonded within 1.22 times the sum of their covalent radii plus 0.1 Å, and hollows of different stacking aren't told apart. Wavenumbers are with the slab held still, so by the reduced mass the stretch of a bond to one of its atoms is too low, by up to about half where that atom is much the lighter. The layer is held still too, so the stretch of a heavy atom's bond to one of its light atoms can be several times too low. The layer's copies are spectators, and whatever the equation names is added to them. Every structure has that same count, which stay whole on the slab but are arranged anew, and its energy is taken against the layer alone, as its own search arranged it, which needn't be the lowest way. What is added can squeeze the spectators into the rest of a small cell, which can cost more than on a wide face at this coverage. Only a metal atom that is added, bare or in a complex, may bond to spectators, and not if one of its ligands is their like. Any other bond to one counts as another species, and so as another step. Whether such a layer would form, or last at a process's temperature, isn't tested here. Each reactant and product is at its lowest found, in a cell of its own with the whole layer. But Zn(C2H5)2* was sought by landing the free molecule, so a lower form may lie behind a barrier. A path may pass through such a form, and the values still count from the given one.", "the_layer_alone_in_rev-vdW-DF2": {"copies_by_their_bonds": {"F to 3 Mo": 8, "F to 2 Mo": 4}}, "search": "The learned potential PET-MAD began 18 scans and 40 guesses with the bonds half made, tried tops in 64 further arrangements of the spectators, and refined the lowest. DFT tried 4 of its lowest paths, and a lower one may exist. Moves between sites, of the spectators too, are taken to be faster than the step.", "known_errors": ["Against 15 barriers of small molecules on Ru, Rh, Ir and NiAl, derived from measurements (three are those of functionals that match molecular beams, one of them RPBE), the mean absolute error was 0.41 eV (46% of the mean size) in rev-vdW-DF2, 0.50 (55%) in r²SCAN+rVV10, 0.35 (39%) in optB88-vdW and 0.16 (18%) in RPBE. On average rev-vdW-DF2 put the 7 from the gas 0.56 eV (77%) too low, the 5 splittings on the surface 0.29 eV (31%) too low and the 3 recombinations 0.28 eV (22%) too high. In rev-vdW-DF2, 29 differences between them of over 0.2 eV (0.87 on average) were 58% off, and 86% had the right sign. So rev-vdW-DF2 missed our pass mark (0.2 eV and 25%, with differences under 50% off and 85% right in sign). RPBE met it. Trends between faces are barely tested. No measured case had a halogen, a precursor or a large ligand, or was on Mo or a silicide.", "In all 26 whole reactions that were checked against tabulated enthalpies (of metal halides, carbonyls and RuO₄), all four methods put the way from the gaseous precursor to the film too far uphill, by a mean 1.6 to 1.9 eV a molecule (47% to 57% of the mean size). Their spread doesn't show this error, and how it's shared among the steps is unknown.", "That check is of clean faces. Among spectators only two values were checked, water's binding among O on Ru and CO's barrier to burning among O on Rh (with 0.44 of a layer, against the measured 0.5), and the mean absolute error was 0.18 eV (20% of the mean size) in rev-vdW-DF2, 0.33 (37%) in r²SCAN+rVV10, 0.18 (21%) in optB88-vdW and 0.27 (30%) in RPBE. These are too few for a pass.", "A lower arrangement may exist. A fragment that is no step's reactant has seldom had such a start.", "Of 161 random states and tops on covered faces, a search twice as long from another seed found one lower by over 0.1 eV for 29 (18%), by 1.12 eV at most, and only a higher one for 25. It found one for 1 of the 2 that had none.", "In 14 random cases with no spin in the narrower cells, VASP's r²SCAN+rVV10 gave the saddles' heights over their two ends within 0.008 eV of this program's on average (1.0% of their mean size), and 0.04 eV at worst."], "outcome": "On the lowest proposed path DFT found no saddle, and its start relaxed straight to the products. The top is no stationary point: DFT relaxed it with its reacting coordinates held where PET-MAD's path was highest, and with springs on any other bond within the adsorbate that was about to part. Its distances from the slab were held too, as a first relaxation slid away from that point or was otherwise unsound.", "top_above_the_reactants_eV": {"covered": {"rev-vdW-DF2": 0.21, "r²SCAN+rVV10": 0.14, "optB88-vdW": 0.19, "RPBE": 0.35, "range": "0.21 eV, 94% of their mean size (0.07 eV without RPBE)"}, "clean": {"rev-vdW-DF2": 0.04, "r²SCAN+rVV10": 0.09, "optB88-vdW": 0.01, "RPBE": -0.08}}, "top_above_the_free_molecule_eV": {"covered": {"rev-vdW-DF2": -1.22, "r²SCAN+rVV10": -1.61, "optB88-vdW": -1.29, "signs": "differ, but only by RPBE's"}, "clean": {"rev-vdW-DF2": -1.65, "r²SCAN+rVV10": -1.93, "optB88-vdW": -1.7, "RPBE": -0.53}}, "rates": {"about": "By transition-state theory, at kT/h over the highest in free energy of the top and the two sides, with no tunnelling, diffusion or count of equivalent paths. Where two fragments meet, a constant is per site, and is to be multiplied by both coverages. The adsorbate's atoms vibrate harmonically on a rigid slab, with imaginary modes and those under 50 cm⁻¹ raised to that, which understates the entropy of what is loosely bound. They leave out the layer's own vibrations and the entropy of its arrangements. The products apart have no energy here, so no rise to them is counted.", "°C": [200, 300, 400], "forward": {"rev-vdW-DF2_zero_point_change_to_the_top_eV": 0.02, "rev-vdW-DF2_prefactor_over_the_top_at_300_°C_per_s": "1.9e+12", "log10_rate_constant_per_s": {"rev-vdW-DF2": [9.9, 10.3, 10.6], "r²SCAN+rVV10": [10.6, 10.9, 11.1], "optB88-vdW": [10.1, 10.5, 10.7], "RPBE": [8.4, 9.0, 9.5], "range": [2.2, 1.9, 1.6], "range_without_RPBE": [0.7, 0.6, 0.5]}}, "from_the_gas": {"about": "Of an ideal gas that is trapped at every collision, and then either leaves or takes this step, on 15 sites a nm². It assumes a free way to where the path begins, which may be a ready hole in the layer, so the real chance may be orders of magnitude lower.", "collisions_per_site_and_s_at_10_Pa": [7300.0, 6600.0, 6100.0], "log10_chance_per_collision_if_the_way_in_is_free": {"rev-vdW-DF2": [0.0, 0.0, 0.0], "r²SCAN+rVV10": [0.0, 0.0, 0.0], "optB88-vdW": [0.0, 0.0, 0.0], "RPBE": [-9.2, -8.4, -7.9], "range": [9.2, 8.4, 7.9], "range_without_RPBE": [0.0, 0.0, 0.0]}}}, "in_rev-vdW-DF2": {"apart": {"Zn(C2H5)2*": "Zn to 4 Mo; C to 1 Mo", "C2H5*": "C to 2 Mo; C to 1 Mo; H to 1 Mo"}, "along_the_path": {"top": {"eV_against_the_top_on_the_structures_mesh": 0.0, "parting_Zn1–C2_Å": 2.87, "bonded": "Zn to 3 Mo; C to 2 Mo"}, "after": {"eV_against_the_top_on_the_structures_mesh": -0.41, "parting_Zn1–C2_Å": 4.67, "bonded": "Zn to 3 Mo; C to 3 Mo"}}, "at_the_top": {"bonds_to_the_slab_Å": {"Zn1–Mo(s)": [2.7, 2.71, 3.0], "C2–Mo(s)": [2.32, 2.49]}, "own_bonds_Å": {"C2–C5": 1.54, "Zn1–C9": 1.94, "C9–C12": 1.53}, "bader_charge_e": -0.15, "bader_charges_e": {"Zn1": 0.43, "C2": -0.4, "C5": 0.01, "C9": -0.27, "C12": 0.04}, "work_function_eV": {"the_layer_alone": 5.59, "with_it": 5.08}, "wavenumbers_cm-1": "26 34 56 77 90 113 135 155 197 220 229 235 283 361 525 532 623 878 897 930 934 937 983 1132 1171 1193 1204 1357 1370 1377 1400 1421 1430 1443 1452 2858 2869 2913 2920 2943 2970 2976 2984 3004 3013", "to_the_nearest_spectators_Å": ["H4–F(l) 2.16", "Zn1–F(l) 2.70", "H8–F(l) 2.77"], "structure_Å": "Zn1 0.00 0.00 2.18; C2 0.11 -2.86 2.03; H3 0.91 -2.22 2.46; H4 0.56 -3.86 2.24; C5 -1.16 -2.78 2.90; H6 -0.89 -2.90 3.97; H7 -1.69 -1.82 2.82; H8 -1.88 -3.57 2.66; C9 0.00 0.45 4.07; H10 0.41 -0.38 4.65; H11 0.69 1.31 4.17; C12 -1.42 0.81 4.52; H13 -1.43 1.13 5.58; H14 -2.12 -0.03 4.43; H15 -1.85 1.64 3.93; Mo(s) -1.38 0.56 -0.07; Mo(s) -0.43 -1.97 -0.04; Mo(s) 1.22 0.66 -0.15; Mo(s) 0.45 -4.33 0.04; F(l) 1.76 -5.41 1.35; F(l) 2.56 -0.07 1.35; F(l) -3.77 -5.13 1.38"}}, "notes": ["Where a top lies below the reactants or the products, the barrier is only the rise to the higher of those."], "doubts": ["The barrier to getting through the layer from the gas has no estimate here, and may be what limits this step.", "Some of these results are doubtful; see the notes after them."], "notes_on_the_results": {"doubts": ["In rev-vdW-DF2 2 of 5 starts of Zn(C2H5)2* didn't stay as they were. The lowest of those became Zn(C2H5)* + C2H5*, 0.19 eV below the given state, which may be short-lived.", "In rev-vdW-DF2 1 of 5 starts of Zn(C2H5)2* on the clean face didn't stay as they were. The lowest of those became Zn(C2H5)* + C2H5*, 0.85 eV below the given state, which may be short-lived.", "On PET-MAD 19 of 112 starts of Zn(C2H5)2* on the clean face broke up, so it may split as it lands. Its state is only the lowest that stayed whole."]}, "run_times": ["a search for a fragment's layers with the learned potential PET-MAD (90 atoms): 5,253 s on 16 vCPUs (AMD EPYC).", "anneals by molecular dynamics, and relaxations with a learned potential, and not DFT (76 atoms): 202 s on one shared H100.", "relaxations with a learned potential, and not DFT (76 atoms): 2 s on one shared H100.", "rev-vdW-DF2 relaxation of a slab in our DFT code, 5 runs (76 atoms): 44 to 980 s each on 16 vCPUs (AMD EPYC, Intel Xeon).", "rev-vdW-DF2 single point on a slab in our DFT code, with a search for lower electronic states, 4 runs (76 to 91 atoms): 30 to 1,447 s each on 16 vCPUs (AMD EPYC, Intel Xeon).", "a search for a fragment's poses with the learned potential PET-MAD (79 atoms): 769 s on 16 vCPUs (AMD EPYC).", "a search for a step's saddles with the learned potential PET-MAD, 2 runs (79 to 91 atoms): 1,329 to 1,854 s each on 16 vCPUs (AMD EPYC, Intel Xeon).", "a search for a fragment's poses among spectators with the learned potential PET-MAD (91 atoms): 624 s on 16 vCPUs (Intel Xeon).", "rev-vdW-DF2 search for a saddle and its ends in our DFT code, with the learned potential PET-MAD choosing the steps, 2 runs (91 atoms): 2,025 to 2,653 s each on 16 vCPUs (AMD EPYC, Intel Xeon).", "r²SCAN+rVV10 single point on a slab in our DFT code, with a search for lower electronic states, 2 runs (76 to 91 atoms): 131 to 162 s each on 16 vCPUs (AMD EPYC).", "optB88-vdW single point on a slab in our DFT code, with a search for lower electronic states, 2 runs (76 to 91 atoms): 52 to 69 s each on 16 vCPUs (AMD EPYC).", "RPBE single point on a slab in our DFT code, with a search for lower electronic states, 2 runs (76 to 91 atoms): 49 to 64 s each on 16 vCPUs (AMD EPYC).", "rev-vdW-DF2 relaxation of a held top in our DFT code, with the learned potential PET-MAD choosing the steps (91 atoms): 324 s on 16 vCPUs (Intel Xeon).", "rev-vdW-DF2 force constants of an adsorbate by finite differences in our DFT code, 3 runs (91 atoms): 1,110 to 2,080 s each on 16 vCPUs (Intel Xeon)."]}